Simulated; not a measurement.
{"formula": "Zn2Sn2AsP3", "space_group": "C2", "property": "Seebeck coefficient against doping and temperature", "of": {"carriers": "holes"}, "method": {"name": "Boltzmann equation at a constant relaxation time, on r²SCAN's bands with spin–orbit coupling", "program": "The DFT code and BoltzTraP2 26.3.1", "known_error": "In our tests on 18 doped crystals with gaps under 1 eV in r²SCAN, it missed 76 measured coefficients by 24 μV/K in the median, and nine in ten by under 100."}, "notes": ["BoltzTraP2 interpolated the bands from 572 k-points that symmetry leaves distinct, and misses further points near the edges by about 2 meV.", "Each mass is that of one parabolic band with as many holes and the same conductivity or Seebeck coefficient.", "The values without an axis are for grains of all orientations side by side. In so low a symmetry the axes are the conductivity's principal ones, which are found anew at each doping and temperature.", "While one sign of carrier conducts, the coefficient depends on how the relaxation time changes with energy, and not on its length. The second set of values has scattering in proportion to the density of states, which in doped crystals missed measurements by more, nearly always falling short, and sometimes had the wrong sign.", "Doping only moves the Fermi level in the static crystal's bands, which is crude at 10²¹ per cm³. Phonon drag and polarons are left out, and whether the crystal can be so doped or so heated isn't calculated."], "caution": "Some of these results are doubtful; see the notes after them.", "structure": {"cell": {"a": 12.781, "b": 5.695, "c": 5.71, "beta": 116.55}, "sites": [["Zn", "4c", 0.1293, 0, 0.8695], ["Sn", "4c", 0.1256, 0.512, 0.379], ["As", "2a", 0, 0.229, 0], ["P", "2b", 0, 0.7797, 0.5], ["P", "4c", 0.2501, 0.2582, 0.7693]], "relaxed_in": "r²SCAN", "starting_structure": "a calculated one from the Open Quantum Materials Database"}, "values": {"net_doping_per_cm3": [1e+18, 1e+19, 1e+20, 1e+21], "seebeck_coefficient_microvolt_per_K": {"300 K": [459, 273, 130, 43], "600 K": [595, 399, 219, 81], "900 K": [648, 466, 276, 114]}, "seebeck_coefficient_with_scattering_by_density_of_states_microvolt_per_K": {"300 K": [342, 166, 65, 25], "600 K": [485, 293, 136, 48], "900 K": [304, 368, 194, 69]}, "seebeck_coefficient_by_axis_microvolt_per_K": {"best conducting": {"300 K": [437, 254, 120, 40], "600 K": [577, 382, 206, 78], "900 K": [637, 453, 264, 110]}, "second": {"300 K": [468, 280, 131, 44], "600 K": [598, 402, 220, 82], "900 K": [649, 468, 277, 114]}, "third": {"300 K": [502, 311, 149, 44], "600 K": [622, 425, 237, 85], "900 K": [663, 484, 290, 118]}}, "conductivity_over_relaxation_time_1e18_per_ohm_m_s": {"300 K": [0.065, 0.63, 5.9, 57], "600 K": [0.06, 0.59, 5.8, 56], "900 K": [0.059, 0.58, 5.7, 55]}, "conductivity_over_relaxation_time_by_axis_1e18_per_ohm_m_s": {"best conducting": {"300 K": [0.099, 0.93, 7.6, 62], "600 K": [0.077, 0.76, 7.1, 61], "900 K": [0.07, 0.69, 6.7, 60]}, "second": {"300 K": [0.062, 0.61, 5.9, 58], "600 K": [0.059, 0.59, 5.8, 57], "900 K": [0.059, 0.58, 5.8, 56]}, "third": {"300 K": [0.035, 0.36, 4.2, 51], "600 K": [0.042, 0.43, 4.5, 50], "900 K": [0.047, 0.46, 4.7, 49]}}, "undoped_seebeck_coefficient_microvolt_per_K": {"600 K": -504, "900 K": -292}, "undoped_seebeck_coefficient_with_scattering_by_density_of_states_microvolt_per_K": {"600 K": -797, "900 K": -528}, "undoped_seebeck_coefficient_by_axis_microvolt_per_K": {"best conducting": {"600 K": -432, "900 K": -250}, "second": {"600 K": -515, "900 K": -303}, "third": {"600 K": -579, "900 K": -330}}, "undoped_conductivity_over_relaxation_time_1e18_per_ohm_m_s": {"600 K": 0.00028, "900 K": 0.013}, "undoped_conductivity_over_relaxation_time_by_axis_1e18_per_ohm_m_s": {"best conducting": {"600 K": 0.0003, "900 K": 0.014}, "second": {"600 K": 0.00028, "900 K": 0.013}, "third": {"600 K": 0.00025, "900 K": 0.012}}, "undoped_carriers_of_each_sign_per_cm3": {"600 K": 910000000000000.0, "900 K": 5.9e+16}, "fermi_level_below_the_valence_band_top_eV": {"300 K": [-0.06, 0.0, 0.1, 0.32], "600 K": [-0.2, -0.08, 0.06, 0.31], "900 K": [-0.36, -0.18, 0.01, 0.29]}, "conductivity_mass_in_electron_masses": {"300 K": [0.43, 0.45, 0.48, 0.5], "600 K": [0.47, 0.47, 0.48, 0.5], "900 K": [0.49, 0.49, 0.49, 0.51]}, "seebeck_mass_in_electron_masses": {"300 K": [0.76, 0.82, 1.1, 1.4], "600 K": [1.1, 1.1, 1.2, 1.4], "900 K": [1.2, 1.3, 1.3, 1.4]}, "highest_power_factor_over_relaxation_time_1e10_W_per_m_K2_s": {"300 K": 12, "600 K": 39, "900 K": 72}, "doping_at_that_power_factor_per_cm3": {"300 K": 4e+20, "600 K": 6e+20, "900 K": 8e+20}, "seebeck_coefficient_at_that_power_factor_microvolt_per_K": {"300 K": 74, "600 K": 111, "900 K": 130}, "with_a_coefficient_of_at_least_100_microvolt_per_K": {"highest_power_factor_over_relaxation_time_1e10_W_per_m_K2_s": {"300 K": 11}, "doping_at_that_power_factor_per_cm3": {"300 K": 2e+20}, "seebeck_coefficient_at_that_power_factor_microvolt_per_K": {"300 K": 101}}, "gap_of_these_bands_eV": 0.96}, "ground_state": {"method": "r²SCAN", "program": "dft", "energy_above_hull_meV_per_atom": 3, "magnetic_order": "none"}, "notes_on_the_results": {"notes": ["The undoped crystal's own electrons and holes change the coefficient by 10 μV/K or more up to 10¹⁸ per cm³ at 900 K, and the second set's often at heavier doping and lower temperature too. Those values hang on the gap, and on giving electrons and holes the same relaxation time. r²SCAN usually makes a gap too narrow. HSE06 gives these bands a gap of 1.37 eV.", "The bands have a gap of 0.96 eV, against a gap of 1.00 eV without spin–orbit coupling.", "Within 0.3 eV of their top, the valence bands have maxima at Γ (one valley), at Γ (one valley, 0.04 eV lower) and at Γ (one valley, 0.16 eV lower).", "The undoped values hang on the gap, and the coefficient above all on the assumption that electrons and holes have the same relaxation time. At 600 and 900 K they hold only for a perfect crystal, since a real one's defects can outnumber so few carriers. At 600 K the coefficient can be tens of μV/K off, since the sums count no state over 18 kT from the Fermi level. At 300 K the gap is too wide for the sums to give them.", "The highest power factor is sought among the dopings of 10¹⁷ to 10²¹ per cm³ that give the coefficient the carriers' own sign, and leave the Fermi level within 0.5 eV of the gap. At 300 K its coefficient is under 100 μV/K in size, so the carriers' own conduction of heat would leave a poor thermoelectric.", "The remaining notes are on the crystal's structure and ground state.", "At its size, the gap in r²SCAN is typically 20 to 40% too narrow, by our tests, and can be under half the real one."]}, "run_times": {"this_property": ["r²SCAN+SOC single point with band energies, 4 runs (8 atoms, 96 k-points): from 24 s (bands at 58 k-points) to 61 s (bands at 262 k-points) on 16 vCPUs (AMD EPYC), summing to 2.8 min.", "BoltzTraP2, band interpolation and Boltzmann transport (8 atoms, 14 bands, 572 irreducible k-points): 21 s on 4 vCPUs (AMD EPYC).", "BoltzTraP2, band interpolation and search for valleys (8 atoms, 14 bands, 572 irreducible k-points): 19 s on 4 vCPUs (AMD EPYC).", "Together these used 47 vCPU-minutes."]}}